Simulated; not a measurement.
{"material": "amorphous In₄₁Si₂₄Sn₂₃Mg₁₂ oxide", "family": "amorphous oxide semiconductors", "design": {"base": "In", "second": "Mg", "second_percent": 12, "third": "Si", "third_percent": 24, "fourth": "Sn", "fourth_percent": 23}, "nominal_atomic_percent": {"In": 15.33, "Mg": 4.49, "O": 62.62, "Si": 8.97, "Sn": 8.6}, "method": "One cell of this glass, which learned potentials quenched from the melt and DFT then relaxed. One cell's values scatter about the glass's. Springs kept the hot anions from pairing. So fast a quench leaves more disorder than a real glass has, and the composition may really crystallise or unmix. VASP then calculated the cells in r²SCAN+rVV10 at one k-point, without spin. A cell counts as relaxed if no force is over 0.15 eV/Å. A learned potential proposes how the ions follow a strain or a field, and directions in which it slides are pinned. That can leave one cell's modulus a fifth too high. The moduli are Voigt's averages, an upper bound. Neighbours are counted within 1.32 times the cation's usual distance to its three nearest anions, and their means are over the cations. The mean bond length averages each kind of bond's median. The formation energy is from the elements' crystals and molecules, whose runs had their own cutoff and k-meshes, with no correction. The electrons' responses are plain r²SCAN's. The spectrum is of independent electrons on a finer mesh, with the empty bands raised by HSE06's shift. Tauc's line is fitted where α is 30,000 to 200,000 per cm, and no gap is given where it ends well below the cells' lowest transitions. The index is at 633 nm, from ε∞ in a finite field, with that spectrum's dispersion.", "check_against_measurements": {"summary": "Against measurements on dense films and bulk glasses of oxides and oxynitrides, this method's mean error, and its root-mean-square error in a change, were: density 1% low and 5% (45 cases); Young's modulus 18% low and 21% (29 cases); index 1% high and 3% (34 cases); dielectric constant κ 3% low and 37% (76 cases); Tauc gap 13% low and 23% (31 cases, and 1 with no value). Over amorphous materials of all sorts, they were 1% high and 2% for 50 bond lengths, and 1% high and 13% for 53 coordination numbers. No formation energy or thermal conductivity was compared.", "properties": {"density": {"bar": "met", "least_change_taken_as_resolved": "12%"}, "Young's modulus": {"bar": "missed, with an error in a change of 21% (23% among films), against a bar of 11% and 64% for predicting no change", "least_change_taken_as_resolved": "26%"}, "refractive index": {"bar": "missed, with an error in a change of 4.1% among films, against a bar of 3.5% and 19% for predicting no change", "least_change_taken_as_resolved": "7%"}, "dielectric constant κ": {"bar": "missed, with an error in a change of 37% (45% among films), against a bar of 15% and 90% for predicting no change", "least_change_taken_as_resolved": "57%"}, "mean bond length": {"bar": "missed, with an error in a change of 2.7% among films, against a bar of 2% and 22% for predicting no change", "least_change_taken_as_resolved": "4%"}, "mean coordination number": {"bar": "missed, with an error in a change of 13% (15% among films), against a bar of 10% and 69% for predicting no change", "least_change_taken_as_resolved": "17%"}}}, "atoms_in_the_cell": {"In": 14, "Mg": 4, "O": 61, "Si": 9, "Sn": 9}, "density_g_per_cm3": 5.134, "youngs_modulus_gpa": 94.248, "mean_coordination": 5.0, "mean_bond_length_angstrom": 1.994, "formation_energy_ev_per_atom": -2.178, "bulk_modulus_gpa": 77.39, "shear_modulus_gpa": 36.332, "failures": [], "structure_from_the_learned_potential": {"cubic_cell_side_angstrom": 10.906, "positions_angstrom": {"In": [[2.178, 1.526, 4.089], [5.788, 4.263, 6.957], [1.443, 3.577, 1.118], [6.486, 9.481, 6.155], [6.141, 10.372, 1.035], [10.821, 0.244, 6.819], [10.005, 2.695, 9.595], [5.313, 0.962, 8.767], [5.165, 8.602, 9.052], [1.076, 7.699, 6.485], [4.468, 3.884, 10.122], [3.369, 4.445, 4.351], [3.131, 10.325, 6.528], [6.33, 1.893, 3.774]], "Mg": [[3.423, 0.738, 0.672], [7.005, 8.057, 3.398], [10.282, 5.992, 10.679], [4.085, 7.001, 6.4]], "O": [[5.555, 9.146, 4.174], [8.461, 1.358, 10.35], [8.966, 5.904, 8.944], [0.123, 7.93, 2.083], [0.303, 5.261, 1.401], [8.475, 6.696, 0.533], [6.354, 2.366, 7.667], [3.736, 0.075, 4.534], [8.502, 8.68, 2.05], [1.001, 7.157, 10.154], [4.718, 5.339, 5.623], [2.108, 6.312, 3.707], [1.688, 10.699, 10.822], [1.818, 0.763, 2.176], [10.388, 10.439, 1.366], [7.166, 3.276, 5.302], [4.499, 10.813, 2.181], [3.269, 8.67, 2.956], [1.965, 3.413, 3.215], [5.688, 7.754, 7.212], [3.817, 3.695, 8.019], [10.176, 4.651, 3.968], [10.467, 0.761, 8.773], [0.398, 4.331, 9.873], [8.472, 3.966, 10.727], [3.085, 2.693, 0.253], [7.248, 6.063, 3.565], [7.098, 1.02, 2.008], [6.218, 8.286, 1.558], [6.719, 0.588, 5.321], [1.386, 3.039, 7.55], [10.51, 7.282, 4.818], [10.244, 9.12, 6.479], [2.422, 6.313, 7.303], [5.713, 2.173, 10.562], [7.753, 10.78, 7.819], [3.266, 2.721, 5.638], [9.551, 1.398, 5.733], [8.227, 5.475, 6.391], [9.132, 3.464, 7.796], [4.864, 10.461, 10.277], [1.526, 0.527, 5.718], [4.912, 3.385, 3.261], [4.514, 6.213, 3.072], [3.219, 8.175, 9.842], [7.508, 3.542, 2.592], [10.1, 8.995, 9.687], [10.817, 5.609, 7.228], [1.532, 9.507, 7.802], [0.13, 1.979, 0.564], [3.32, 1.16, 7.891], [5.928, 4.95, 8.882], [5.886, 4.882, 0.583], [8.034, 8.49, 5.066], [10.067, 9.685, 3.858], [2.904, 8.409, 5.734], [6.595, 7.491, 10.12], [2.933, 5.405, 9.907], [2.836, 6.786, 1.196], [5.018, 10.19, 7.523], [7.695, 9.59, 10.74]], "Si": [[9.297, 5.09, 7.567], [4.26, 9.854, 3.501], [2.572, 6.846, 10.531], [9.627, 8.669, 5.058], [7.558, 8.079, 0.588], [2.912, 2.576, 7.228], [10.021, 9.171, 2.313], [0.702, 0.538, 1.041], [3.206, 7.089, 2.729]], "Sn": [[0.167, 6.204, 3.125], [8.912, 10.536, 9.452], [8.348, 4.7, 4.534], [1.53, 4.882, 8.309], [7.334, 5.585, 10.088], [1.149, 9.166, 9.668], [7.419, 2.532, 0.709], [7.881, 1.675, 6.623], [5.96, 4.936, 2.535]]}}, "structure_relaxed_by_dft": {"cubic_cell_side_angstrom": 10.898, "positions_angstrom": {"In": [[2.182, 1.529, 4.087], [5.738, 4.229, 6.953], [1.449, 3.591, 1.105], [6.49, 9.473, 6.17], [6.139, 10.365, 1.041], [10.788, 0.259, 6.792], [10.018, 2.693, 9.57], [5.27, 0.972, 8.781], [5.161, 8.597, 9.048], [1.079, 7.673, 6.477], [4.475, 3.885, 10.135], [3.366, 4.444, 4.338], [3.121, 10.307, 6.533], [6.281, 1.868, 3.767]], "Mg": [[3.413, 0.723, 0.692], [6.993, 8.048, 3.401], [10.27, 5.991, 10.664], [4.104, 7.007, 6.376]], "O": [[5.542, 9.125, 4.189], [8.484, 1.342, 10.354], [8.965, 5.911, 8.933], [0.115, 7.933, 2.069], [0.301, 5.266, 1.389], [8.465, 6.684, 0.537], [6.326, 2.345, 7.663], [3.736, 0.084, 4.545], [8.483, 8.679, 2.041], [1.006, 7.135, 10.14], [4.708, 5.329, 5.616], [2.095, 6.312, 3.708], [1.681, 10.687, 10.822], [1.813, 0.752, 2.185], [10.363, 10.449, 1.367], [7.134, 3.275, 5.295], [4.513, 10.828, 2.207], [3.265, 8.675, 2.937], [1.969, 3.416, 3.201], [5.693, 7.743, 7.211], [3.786, 3.684, 8.029], [10.17, 4.635, 3.944], [10.469, 0.757, 8.756], [0.418, 4.33, 9.86], [8.467, 3.961, 10.71], [3.093, 2.684, 0.263], [7.252, 6.06, 3.565], [7.105, 1.01, 2.019], [6.202, 8.268, 1.561], [6.714, 0.579, 5.312], [1.362, 3.055, 7.495], [10.499, 7.271, 4.81], [10.24, 9.12, 6.472], [2.456, 6.315, 7.307], [5.736, 2.186, 10.565], [7.781, 10.753, 7.784], [3.287, 2.714, 5.63], [9.535, 1.442, 5.71], [8.266, 5.498, 6.358], [9.133, 3.48, 7.786], [4.836, 10.465, 10.295], [1.524, 0.549, 5.727], [4.906, 3.386, 3.242], [4.509, 6.205, 3.084], [3.223, 8.174, 9.862], [7.507, 3.542, 2.582], [10.109, 8.993, 9.724], [10.841, 5.637, 7.238], [1.543, 9.465, 7.798], [0.134, 1.991, 0.562], [3.288, 1.151, 7.894], [5.928, 4.917, 8.87], [5.859, 4.931, 0.579], [8.022, 8.485, 5.062], [10.057, 9.679, 3.855], [2.895, 8.399, 5.706], [6.581, 7.474, 10.111], [2.943, 5.391, 9.919], [2.83, 6.765, 1.209], [5.016, 10.193, 7.533], [7.674, 9.574, 10.712]], "Si": [[9.311, 5.107, 7.55], [4.256, 9.847, 3.512], [2.575, 6.834, 10.536], [9.617, 8.659, 5.055], [7.545, 8.065, 0.587], [2.889, 2.564, 7.213], [10.002, 9.174, 2.306], [0.696, 0.545, 1.044], [3.203, 7.088, 2.738]], "Sn": [[0.159, 6.205, 3.112], [8.912, 10.518, 9.439], [8.345, 4.68, 4.529], [1.563, 4.878, 8.302], [7.328, 5.578, 10.07], [1.168, 9.148, 9.665], [7.447, 2.513, 0.714], [7.859, 1.678, 6.606], [5.965, 4.942, 2.526]]}}, "run_times": ["melt and quench on the learned potential PET-MAD-S 1.6 (with VASP's single points, to correct its pressure), 6 runs (96 to 104 atoms): 2,412 to 3,794 s each on 16 vCPUs (AMD EPYC).", "r²SCAN+rVV10 relaxation in VASP, 6 runs (96 to 104 atoms): 1,229 to 6,366 s each on 16 vCPUs (AMD EPYC).", "r²SCAN response to a field in VASP, 4 runs (96 to 104 atoms): 1,995 to 3,072 s each on 16 vCPUs (AMD EPYC).", "r²SCAN+rVV10 force constants in VASP, 4 runs (96 to 104 atoms): 692 to 1,119 s each on 16 vCPUs (AMD EPYC, Intel Xeon).", "r²SCAN+rVV10 elastic constants in VASP, 6 runs (96 to 104 atoms): 1,275 to 2,246 s each on 16 vCPUs (AMD EPYC, Intel Xeon).", "HSE06 levels in VASP, 4 runs (96 to 104 atoms): 214 to 324 s each on 16 vCPUs (AMD EPYC).", "r²SCAN optical spectrum in VASP, 4 runs (96 to 104 atoms): 1,355 to 2,183 s each on 16 vCPUs (AMD EPYC)."]}